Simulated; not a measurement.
{"formula": "AgBi2S3F", "space_group": "P2_1/m", "property": "band gap", "method": {"name": "HSE06, without phonons or spin–orbit coupling, but for the values that name the coupling", "program": "dft", "known_error": "In our tests on 56 compounds of Tl, Pb or Bi, HSE06 without spin–orbit coupling missed the measured gap by 0.5 eV on average, and was usually too wide."}, "notes": ["HSE06's band edges were sought on its k-mesh, at points where the ground state's bands lie at or near their edges, and where its own levels pointed to a narrower gap. So a place that symmetry doesn't fix is usually taken from those bands, and is only rough.", "The change that spin–orbit coupling makes to the gap is from HSE06 made self-consistent with it.", "In our tests on 16 gaps under 4 eV, HSE06 with the coupling was 0.2 eV narrower than measured on average, and it can be 1 eV narrower in an ionic crystal.", "Coordinates of k are in the reciprocal axes of the conventional cell."], "structure": {"cell": {"a": 7.356, "b": 3.955, "c": 10.937, "beta": 106.15}, "sites": [["Ag", "2e", 0.0375, 0.25, 0.4048], ["Bi", "2e", 0.2139, 0.25, 0.947], ["Bi", "2e", 0.5115, 0.25, 0.3357], ["S", "2e", 0.0447, 0.25, 0.1463], ["S", "2e", 0.23, 0.25, 0.682], ["S", "2e", 0.7007, 0.25, 0.5736], ["F", "2e", 0.6109, 0.25, 0.9477]], "relaxed_in": "r²SCAN", "starting_structure": "a calculated one from the Open Quantum Materials Database"}, "values": {"band_gap_eV": 1.47, "gap_type": "indirect", "valence_top_at": "near k = (0.47, 0.18, −0.01)", "conduction_bottom_at": "zone-boundary point k = (0.5, 0, −0.5)", "least_direct_gap_eV": 2.01, "least_direct_gap_at": "near k = (0.31, 0, −0.1)", "band_gap_with_spin_orbit_eV": 1.26, "least_direct_gap_with_spin_orbit_eV": 1.42}, "ground_state": {"method": "r²SCAN", "program": "dft", "energy_above_hull_meV_per_atom": 48, "band_gap_eV": 0.99, "band_gap_with_spin_orbit_eV": 0.82, "magnetic_order": "none"}, "run_times": {"this_property": ["HSE06 single point with band energies, 2 runs (14 atoms): 20 s (18 k-points, bands at 5 k-points) and 37 s (48 k-points, bands at 7 k-points) on 16 vCPUs (AMD EPYC).", "HSE06+SOC single point with band energies (14 atoms, 18 k-points, bands at 5 k-points): 73 s on 32 vCPUs (AMD EPYC).", "Together these used 54 vCPU-minutes."]}}